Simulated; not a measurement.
{"formula": "MgNb4O10", "space_group": "P1", "property": "dielectric response", "method": {"name": "r²SCAN perturbation theory, at 0 K", "program": "dft"}, "notes": ["In our tests on crystals that have gaps under 1.5 eV and no Pb or Bi, the electronic permittivity was up to 40% off.", "The indices and the reflectance, at normal incidence, hold well below the gap and above the vibrations, and the polarisability is by Clausius and Mossotti's relation. A single permittivity is a mean over directions, and the single index and the reflectance follow from the mean electronic permittivity. The principal indices are listed lowest first, and the birefringence is their spread.", "Tensors have x along a and y in the plane of a and b, and a Born tensor is that of the atom at its site's listed position, with a row for each direction of the field. An element's sites are numbered in the structure's order.", "The listed frequencies are harmonic, at Γ and transverse, with each degenerate set given once. Stability away from Γ wasn't calculated.", "The static permittivity is for a cell that keeps its shape, so it leaves out any part from a piezoelectric strain."], "caution": "Some of these results are doubtful; see the notes after them.", "values": {"static_permittivity": 28.5, "electronic_permittivity": 8.6, "ionic_permittivity": 19.9, "refractive_index": 2.93, "principal_refractive_indices": [2.51, 2.889, 3.338], "birefringence": 0.828, "reflectance_below_the_gap": 0.241, "electronic_polarisability_Å3_per_formula_unit": 30.3, "static_permittivity_tensor": [[29.5, -1.3, 4.6], [-1.3, 33.4, 2.9], [4.6, 2.9, 22.8]], "electronic_permittivity_tensor": [[7.6, -1.86, 0.59], [-1.86, 9.01, -1.15], [0.59, -1.15, 9.18]], "born_charges_e": [{"site": "Mg", "mean": 2.31, "tensor": [[2.06, 0.2, -0.33], [0.01, 2.29, -0.37], [0.1, 0.05, 2.56]]}, {"site": "Nb1", "mean": 5.2, "tensor": [[6.1, 0.91, 1.33], [1.4, 5.79, 0.72], [0.85, 1.07, 3.72]]}, {"site": "Nb2", "mean": 5.3, "tensor": [[6.18, 0.02, 1.19], [0.62, 5.81, 0.5], [0.67, -0.09, 3.9]]}, {"site": "Nb3", "mean": 6.78, "tensor": [[7.77, -0.1, -0.27], [-1.46, 7.37, 0.76], [1.01, 0.54, 5.21]]}, {"site": "Nb4", "mean": 7.17, "tensor": [[6.89, -0.42, -0.05], [-1.47, 7.99, 0.64], [1.02, 0.78, 6.62]]}, {"site": "O1", "mean": -2.17, "tensor": [[-3.29, 1.89, 0.62], [1.65, -2.34, -0.78], [0.65, -0.8, -0.89]]}, {"site": "O2", "mean": -2.7, "tensor": [[-2.85, -1.51, -0.31], [-1.64, -3.81, 0.02], [-0.44, -0.1, -1.45]]}, {"site": "O3", "mean": -2.93, "tensor": [[-3.02, 2.04, -0.39], [2.66, -4.52, 0.02], [-1.51, 1.16, -1.27]]}, {"site": "O4", "mean": -2.8, "tensor": [[-3.18, 1.83, 0.09], [2.86, -4.13, -0.12], [-0.79, 0.95, -1.1]]}, {"site": "O5", "mean": -2.74, "tensor": [[-3.53, -2.49, -0.3], [-2.07, -3.69, -0.37], [-0.54, -0.64, -1.01]]}, {"site": "O6", "mean": -2.34, "tensor": [[-3.19, 1.73, 0.77], [1.74, -2.44, -0.9], [1.15, -1.26, -1.38]]}, {"site": "O7", "mean": -2.77, "tensor": [[-3.32, -1.65, -0.37], [-1.87, -3.07, -0.19], [-0.05, 0.29, -1.91]]}, {"site": "O8", "mean": -2.68, "tensor": [[-1.97, -0.32, -0.57], [-0.23, -1.07, -0.01], [-0.95, -0.69, -5.0]]}, {"site": "O9", "mean": -3.0, "tensor": [[-3.35, -1.62, -0.94], [-2.07, -3.1, -0.38], [-0.75, 0.16, -2.57]]}, {"site": "O10", "mean": -2.61, "tensor": [[-1.31, -0.5, -0.46], [-0.14, -1.09, 0.45], [-0.43, -1.42, -5.42]]}], "infrared_active_frequencies_cm-1": [134, 145, 153, 182, 191, 199, 215, 222, 235, 247, 254, 262, 271, 273, 293, 295, 312, 321, 347, 352, 359, 363, 385, 393, 415, 429, 439, 442, 453, 462, 467, 499, 520, 552, 586, 597, 618, 640, 661, 715, 800, 839], "permittivity_that_each_adds": [0.3, 1.0, 0.63, 0.63, 0.19, 0.1, 0.13, 1.03, 1.78, 0.17, 2.94, 1.2, 0.28, 1.31, 0.79, 0.13, 0.32, 0.45, 0.29, 0.34, 0.09, 0.19, 0.31, 0.07, 0.22, 0.14, 0.17, 0.06, 0.14, 0.53, 0.18, 0.84, 0.26, 0.84, 0.54, 0.24, 0.61, 0.17, 0.03, 0.25, 0.04, 0.02], "other_optical_frequencies_cm-1": [], "highest_polar_longitudinal_frequency_cm-1": 875}, "structure": {"cell": {"a": 5.039, "b": 5.611, "c": 6.912, "alpha": 76.69, "beta": 69.39, "gamma": 89.98}, "sites": [["Mg", "1a", 0, 0, 0], ["Nb", "1a", 0.1622, 0.4451, 0.622], ["Nb", "1a", 0.3569, 0.8457, 0.2815], ["Nb", "1a", 0.6344, 0.9206, 0.6842], ["Nb", "1a", 0.8945, 0.3805, 0.2152], ["O", "1a", 0.0092, 0.7988, 0.5482], ["O", "1a", 0.1009, 0.6856, 0.152], ["O", "1a", 0.1836, 0.1492, 0.1722], ["O", "1a", 0.3173, 0.1258, 0.7225], ["O", "1a", 0.4191, 0.6434, 0.7139], ["O", "1a", 0.5061, 0.4953, 0.3418], ["O", "1a", 0.6364, 0.0183, 0.3372], ["O", "1a", 0.6566, 0.893, 0.9549], ["O", "1a", 0.8968, 0.2857, 0.5336], ["O", "1a", 0.8963, 0.3755, 0.9439]], "relaxed_in": "r²SCAN", "starting_structure": "a calculated one from the Materials Project"}, "ground_state": {"method": "r²SCAN", "program": "dft", "energy_above_hull_meV_per_atom": 73, "magnetic_order": "none"}, "notes_on_the_results": {"notes": ["The k-mesh may be coarse for the vibrations. It wasn't refined further, since a small error in their forces would change the static permittivity by under 4%.", "The least direct gap is only 0.61 eV in r²SCAN, whose gaps are usually too narrow, so the electronic permittivity and the figures that grow with it may be too large. In our tests r²SCAN's ε∞ was 7% above measurement in GaAs, but 29% in Cu₂O, whose band edge has d states.", "Of the 19.9 that the ions add to the mean permittivity, 2.94 comes from the vibration at 254 cm⁻¹ (kinetic energy 65% O and 32% Nb) and 1.78 from that at 235 cm⁻¹ (68% O, 21% Nb and 11% Mg). The lowest vibration that adds 0.1 or more is at 134 cm⁻¹ (83% Nb and 15% O), and adds 0.30. The polar vibrations' mean frequency, weighted by what each adds and taken over inverse squares, is 254 cm⁻¹.", "The lowest optical vibration's kinetic energy is 83% Nb and 15% O, and the highest one's 97% O.", "The remaining notes are on the crystal's structure and ground state.", "Learned potentials relaxed some other structures of this formula and put them higher, and DFT didn't calculate them, so one may still be lower.", "At its size, the gap in r²SCAN is typically 20 to 40% too narrow, by our tests, and can be under half the real one."], "on_the_method": {"known_error": "In our tests against measurements, in r²SCAN, electronic permittivities over 5, in transition metals' compounds, were typically 16% too high (12 crystals), and static ones from 20 to 40 were 16% off (20, mostly measured at room temperature)."}}, "run_times": {"this_property": ["r²SCAN DFPT Γ-point phonons, permittivity and Born charges with their ground state (15 atoms, 240 k-points, further k-points of its own for the field's response): 3.5 min on 16 vCPUs (AMD EPYC)."]}}